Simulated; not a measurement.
{"material": "amorphous Ge₂₆Se₆₁S₁₃", "family": "infrared chalcogenide glasses", "design": {"base": "Se", "second": "Ge", "second_percent": 26, "third": "S", "third_percent": 13, "fourth": null, "fourth_percent": 0}, "nominal_atomic_percent": {"Ge": 26.0, "S": 13.0, "Se": 61.0}, "method": "One cell of this glass, which learned potentials quenched from the melt and DFT then relaxed. One cell's values scatter about the glass's. The melts were cooled under a load, which was chosen to bring six trial glasses near their measured densities. So fast a quench leaves more disorder than a real glass has, and the composition may really crystallise or unmix. VASP then calculated the cells in r²SCAN+rVV10 at one k-point, without spin. A cell counts as relaxed if no force is over 0.15 eV/Å. A learned potential proposes how the ions follow a strain or a field, and directions in which it slides are pinned. That can leave one cell's modulus a fifth too high. The moduli are Voigt's averages, an upper bound. Neighbours are counted within 0.4 Å of the sum of their covalent radii but not across four-membered rings, and their means are over the atoms. The mean bond length averages each kind of bond's median. The formation energy is from the elements' crystals and molecules, whose runs had their own cutoff and k-meshes, with no correction. The electrons' responses are plain r²SCAN's. The spectrum is of independent electrons on a finer mesh, with the empty bands raised by HSE06's shift. Tauc's line is fitted where α is 100,000 to 400,000 per cm. The index is at 1550 nm, from that spectrum alone. The index leaves out the defects' absorption, below the Tauc gap or under 0.25 eV in r²SCAN. A nearly gapless cell's index can be a fifth from the others'.", "check_against_measurements": {"summary": "Against measurements on chalcogenide films and glasses, this method's mean error, and its root-mean-square error in a change, were: density 3% low and 4% (32 cases, and 1 with no value); Young's modulus 14% low and 20% (32 cases); index 7% high and 11% (18 cases); dielectric constant κ 4% high and 24% (8 cases, and 2 with no value); Tauc gap 22% low and 29% (27 cases). Over amorphous materials of all sorts, they were 1% high and 2% for 50 bond lengths, and 1% high and 13% for 53 coordination numbers. Between like materials the Tauc gap did no better than predicting no change. There were too few cases to judge dielectric constant κ. No formation energy or thermal conductivity was compared.", "properties": {"density": {"bar": "met", "least_change_taken_as_resolved": "10%"}, "Young's modulus": {"bar": "missed, with an error in a change of 20%, against a bar of 13% and 44% for predicting no change", "least_change_taken_as_resolved": "22%"}, "refractive index": {"bar": "missed, with an error in a change of 11%, against a bar of 3.5% and 22% for predicting no change", "least_change_taken_as_resolved": "13%"}, "mean bond length": {"bar": "missed, with an error in a change of 2.7% among films, against a bar of 2% and 22% for predicting no change", "least_change_taken_as_resolved": "4%"}, "mean coordination number": {"bar": "missed, with an error in a change of 13% (15% among films), against a bar of 10% and 69% for predicting no change", "least_change_taken_as_resolved": "17%"}}, "failed": {"Tauc gap, between like materials": "an error in a change of 29%, against a bar of 9% and 24% for predicting no change"}}, "atoms_in_the_cell": {"Ge": 26, "S": 13, "Se": 61}, "density_g_per_cm3": 3.868, "youngs_modulus_gpa": 11.746, "mean_coordination": 2.54, "mean_bond_length_angstrom": 2.347, "formation_energy_ev_per_atom": -0.157, "bulk_modulus_gpa": 9.659, "shear_modulus_gpa": 4.527, "failures": [], "structure_from_the_learned_potential": {"cubic_cell_side_angstrom": 14.541, "positions_angstrom": {"Ge": [[2.753, 9.141, 6.843], [8.515, 3.638, 12.188], [1.943, 14.131, 10.745], [6.484, 3.314, 5.846], [4.577, 6.14, 9.03], [5.101, 10.337, 3.929], [10.386, 2.802, 10.176], [13.695, 7.868, 3.343], [13.639, 9.679, 6.362], [11.278, 6.77, 1.887], [0.032, 12.288, 11.975], [10.053, 6.324, 10.332], [10.207, 9.837, 6.654], [12.685, 0.701, 4.175], [11.62, 14.004, 10.826], [2.165, 5.083, 11.529], [7.645, 9.995, 13.658], [0.898, 2.195, 5.912], [7.852, 10.653, 5.196], [6.281, 8.286, 1.157], [5.28, 0.45, 6.616], [9.188, 12.865, 12.759], [3.911, 1.996, 3.785], [8.592, 5.474, 1.648], [1.241, 10.703, 3.582], [1.495, 3.795, 0.073]], "S": [[8.511, 11.182, 7.265], [12.042, 10.536, 7.662], [8.215, 2.286, 10.428], [13.068, 12.364, 10.317], [9.757, 0.234, 13.709], [10.734, 3.429, 12.308], [13.173, 7.678, 5.522], [4.988, 2.535, 7.293], [9.316, 8.166, 9.286], [9.776, 6.121, 3.429], [3.926, 0.038, 4.848], [1.315, 3.232, 12.438], [5.982, 2.817, 3.729]], "Se": [[2.778, 5.695, 7.532], [12.619, 2.858, 1.003], [11.916, 0.065, 13.136], [2.274, 3.558, 4.506], [2.836, 7.104, 5.641], [2.086, 11.761, 10.896], [9.582, 13.691, 4.009], [12.099, 9.0, 2.003], [11.209, 14.055, 5.656], [13.289, 5.139, 11.494], [13.426, 3.352, 6.365], [1.967, 1.9, 8.014], [4.156, 8.224, 10.147], [0.355, 0.119, 4.901], [9.498, 9.559, 12.27], [6.511, 12.238, 4.057], [10.972, 12.595, 2.482], [7.664, 0.122, 6.441], [10.614, 4.675, 8.716], [8.218, 9.599, 1.4], [11.967, 1.277, 9.315], [0.956, 6.122, 0.189], [0.707, 0.018, 8.738], [1.773, 10.983, 0.023], [4.02, 0.707, 10.972], [6.808, 5.816, 8.272], [12.133, 0.066, 1.913], [4.36, 9.557, 1.848], [0.788, 9.667, 8.025], [11.962, 7.037, 11.611], [0.293, 2.214, 1.315], [8.048, 5.897, 11.58], [7.195, 2.99, 14.074], [0.55, 14.487, 12.677], [4.215, 4.391, 10.56], [6.975, 12.243, 13.29], [9.924, 9.926, 4.316], [8.693, 3.109, 1.323], [12.559, 3.064, 4.156], [1.384, 8.48, 2.828], [4.616, 9.555, 8.281], [10.7, 11.16, 13.503], [5.385, 13.567, 10.032], [9.458, 13.141, 10.435], [10.0, 6.391, 14.491], [1.622, 12.354, 1.899], [6.495, 5.644, 5.949], [14.137, 10.751, 13.722], [4.457, 13.207, 7.934], [13.348, 5.688, 2.462], [3.803, 3.585, 0.679], [3.635, 1.384, 1.499], [3.081, 11.013, 5.247], [13.809, 11.327, 4.664], [8.56, 2.308, 6.365], [2.817, 6.533, 13.309], [5.89, 8.451, 13.357], [6.361, 8.79, 5.124], [9.658, 7.61, 7.157], [0.487, 5.787, 10.007], [6.289, 6.074, 1.964]]}}, "structure_relaxed_by_dft": {"cubic_cell_side_angstrom": 14.515, "positions_angstrom": {"Ge": [[2.778, 9.105, 6.821], [8.405, 3.703, 11.989], [1.935, 14.171, 10.85], [6.479, 3.301, 5.838], [4.67, 6.142, 9.066], [5.088, 10.331, 3.909], [10.355, 2.859, 10.043], [13.779, 7.462, 3.437], [13.679, 9.599, 6.416], [11.33, 6.615, 1.797], [0.027, 12.282, 12.038], [10.099, 6.393, 10.215], [10.273, 9.839, 6.564], [12.557, 0.653, 4.512], [11.639, 14.084, 10.846], [2.121, 5.114, 11.457], [7.613, 9.952, 13.528], [0.934, 2.206, 6.006], [7.899, 10.668, 5.109], [6.292, 8.293, 1.137], [5.282, 0.443, 6.626], [9.174, 12.863, 12.733], [3.88, 1.965, 3.793], [8.556, 5.426, 1.563], [1.247, 10.594, 3.601], [1.452, 3.821, 0.061]], "S": [[8.585, 11.218, 7.17], [12.063, 10.467, 7.703], [8.148, 2.402, 10.171], [13.056, 12.398, 10.351], [9.719, 0.254, 13.728], [10.606, 3.44, 12.206], [13.215, 7.585, 5.666], [4.98, 2.532, 7.297], [9.335, 8.252, 9.177], [9.813, 5.911, 3.342], [3.915, 0.007, 4.861], [1.367, 3.223, 12.392], [5.963, 2.776, 3.722]], "Se": [[2.908, 5.656, 7.551], [12.609, 3.265, 0.586], [11.881, 0.141, 13.182], [2.254, 3.533, 4.529], [2.794, 7.061, 5.625], [2.122, 11.802, 10.987], [9.494, 13.611, 4.091], [12.242, 8.776, 2.089], [11.094, 13.776, 5.814], [13.287, 5.113, 11.399], [13.508, 3.45, 6.555], [2.002, 1.942, 8.116], [4.202, 8.247, 10.111], [0.274, 0.093, 5.163], [9.507, 9.56, 12.165], [6.506, 12.234, 4.013], [10.958, 12.714, 2.499], [7.653, 0.119, 6.546], [10.655, 4.753, 8.597], [8.253, 9.599, 1.288], [12.038, 1.357, 9.311], [0.806, 6.109, 0.214], [0.736, 0.051, 8.813], [1.703, 10.748, 0.064], [4.027, 0.779, 10.958], [6.889, 5.781, 8.274], [12.066, 0.259, 2.189], [4.38, 9.576, 1.805], [0.885, 9.723, 8.062], [11.996, 7.042, 11.547], [0.11, 2.27, 1.239], [8.042, 5.997, 11.408], [6.994, 3.151, 13.834], [0.53, 14.472, 12.795], [4.216, 4.394, 10.584], [6.941, 12.214, 13.164], [9.956, 9.89, 4.208], [8.508, 3.074, 1.091], [12.229, 2.994, 4.636], [1.463, 8.364, 2.975], [4.729, 9.437, 8.161], [10.666, 11.124, 13.472], [5.328, 13.552, 10.065], [9.483, 13.218, 10.415], [9.955, 6.361, 14.388], [1.612, 12.222, 1.881], [6.539, 5.63, 5.945], [14.04, 10.678, 13.718], [4.443, 13.18, 7.942], [13.276, 5.23, 2.187], [3.727, 3.631, 0.779], [3.557, 1.397, 1.503], [3.103, 11.004, 5.251], [13.802, 11.236, 4.69], [8.574, 2.296, 6.294], [2.609, 6.677, 13.175], [5.835, 8.409, 13.312], [6.395, 8.792, 5.073], [9.548, 7.656, 7.054], [0.476, 5.631, 9.806], [6.279, 6.092, 1.964]]}}, "run_times": ["melt and quench on a learned NEP in LAMMPS, and an anneal on PET-MAD-S 1.6, 6 runs (100 atoms): 1,154 to 1,224 s each on 4 vCPUs (AMD EPYC).", "r²SCAN+rVV10 relaxation in VASP, 6 runs (100 atoms): 431 to 2,283 s each on 16 vCPUs (AMD EPYC, Intel Xeon).", "r²SCAN response to a field in VASP, 4 runs (100 atoms): 1,379 to 2,223 s each on 16 vCPUs (AMD EPYC, Intel Xeon).", "r²SCAN+rVV10 force constants in VASP, 4 runs (100 atoms): 572 to 1,560 s each on 16 vCPUs (AMD EPYC, Intel Xeon).", "r²SCAN+rVV10 elastic constants in VASP, 6 runs (100 atoms): 1,195 to 1,951 s each on 16 vCPUs (AMD EPYC, Intel Xeon).", "HSE06 levels in VASP, 4 runs (100 atoms): 165 to 225 s each on 16 vCPUs (AMD EPYC, Intel Xeon).", "r²SCAN optical spectrum in VASP, 4 runs (100 atoms): 476 to 924 s each on 16 vCPUs (AMD EPYC, Intel Xeon)."]}